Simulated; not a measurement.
{"series": "SiBr2I* → SiBrI* + Br*, on the clean faces of conductors", "what_changes": "the face", "about": "These values are gathered from the members' own records, and the series may have further members that aren't given here. A pair of members is compared in the methods that have both. The methods disagree on it if two put it in opposite orders, each by more than any stated margin, and it's otherwise too close to tell if one is within that margin. Signs are counted likewise. A percentage is null where the mean size is within the margin. Agreement between methods doesn't show that they're right.", "quantities": [{"quantity": "the reaction's energy, in eV", "methods_and_checks": ["Plane-wave PAW DFT. rev-vdW-DF2 made the structures and vibrations, from starts that learned potentials proposed, and r²SCAN+rVV10, optB88-vdW and RPBE are single points on those structures. optB88-vdW is close kin to rev-vdW-DF2, so their agreement shows little, and RPBE has no dispersion, so it binds large fragments too weakly. A star marks what is adsorbed. Each fragment is alone in its cell on a clean face, where a film that grows is crowded and rough. Energies are electronic, with no zero-point energy unless they say so. Against 9 binding energies of H, O and small molecules on Ru, Rh and Ir, derived from measurements, the mean absolute error was 0.33 eV (29% of the mean size) in rev-vdW-DF2, 0.49 (43%) in r²SCAN+rVV10, 0.33 (29%) in optB88-vdW and 0.29 (25%) in RPBE. In rev-vdW-DF2, all of them were too strong. RPBE's error is mostly that of NH₃ and two alkanes, which it binds too weakly or not at all. In rev-vdW-DF2, 7 differences between them of over 0.2 eV (0.61 on average) were 25% off, and 100% had the right sign. So rev-vdW-DF2 missed our pass mark (0.2 eV and 25%, with differences under 50% off and 85% right in sign). Trends between faces are barely tested. No measured case had a halogen, a precursor or a large ligand, or was on Mo or a compound."], "members": [{"member": "C49-TiSi₂(021)", "note": "SiBr2I* moves an atom of the slab by 1.18 Å, so it doesn't simply lie on the face as that was cut. SiBr2I* is 0.32 eV higher in rev-vdW-DF2 in the lowest pose found with no bond past the usual limit.", "rev-vdW-DF2": -0.53, "r²SCAN+rVV10": -0.62, "optB88-vdW": -0.5, "RPBE": -0.71}, {"member": "C54-TiSi₂(111)", "rev-vdW-DF2": -0.05, "r²SCAN+rVV10": -0.06, "optB88-vdW": -0.01, "RPBE": -0.07}, {"member": "C54-TiSi₂(131)", "note": "SiBrI* is 0.81 eV higher in rev-vdW-DF2 in the lowest pose found with no bond past the usual limit.", "rev-vdW-DF2": -1.19, "r²SCAN+rVV10": -1.41, "optB88-vdW": -1.2, "RPBE": -1.2}, {"member": "HfSi(210)", "rev-vdW-DF2": -0.43, "r²SCAN+rVV10": -0.41, "optB88-vdW": -0.44, "RPBE": -0.36}, {"member": "Mo₃Si(110)", "rev-vdW-DF2": 0.08, "r²SCAN+rVV10": 0.05, "optB88-vdW": 0.1, "RPBE": 0.03}, {"member": "Mo₅Si₃(110)", "rev-vdW-DF2": -0.87, "r²SCAN+rVV10": -1.1, "optB88-vdW": -0.94, "RPBE": -1.28}, {"member": "NbSi₂(10-12)", "rev-vdW-DF2": -0.42, "r²SCAN+rVV10": -0.53, "optB88-vdW": -0.35, "RPBE": -0.35}, {"member": "ScSi(010)", "rev-vdW-DF2": -0.99, "r²SCAN+rVV10": -1.14, "optB88-vdW": -1.0, "RPBE": -1.14}, {"member": "TaSi₂(10-12)", "rev-vdW-DF2": -0.26, "r²SCAN+rVV10": -0.38, "optB88-vdW": -0.19, "RPBE": -0.19}, {"member": "TiSi(210)", "rev-vdW-DF2": -0.25, "r²SCAN+rVV10": -0.19, "optB88-vdW": -0.25, "RPBE": -0.17}, {"member": "ZrSi₂(021)", "rev-vdW-DF2": -0.81, "r²SCAN+rVV10": -0.93, "optB88-vdW": -0.8, "RPBE": -0.95}, {"member": "hexagonal MoSi₂(10-11)", "note": "SiBr2I* moves an atom of the slab by 1.08 Å, so it doesn't simply lie on the face as that was cut. Br* moves an atom of the slab by 0.8 Å, so it doesn't simply lie on the face as that was cut. SiBrI* moves an atom of the slab by 0.87 Å, so it doesn't simply lie on the face as that was cut.", "rev-vdW-DF2": -0.83, "r²SCAN+rVV10": -0.89, "optB88-vdW": -0.79, "RPBE": -0.71}, {"member": "tetragonal MoSi₂(110)", "rev-vdW-DF2": -0.29, "r²SCAN+rVV10": -0.26, "optB88-vdW": -0.32, "RPBE": -0.19}, {"member": "tetragonal MoSi₂(112)", "rev-vdW-DF2": -0.45, "r²SCAN+rVV10": -0.49, "optB88-vdW": -0.38, "RPBE": -0.3}, {"member": "tetragonal WSi₂(112)", "rev-vdW-DF2": -0.52, "r²SCAN+rVV10": -0.6, "optB88-vdW": -0.44, "RPBE": -0.36}]}, {"quantity": "the barrier, as the rise from the reactants to the highest of them, the top and the products, in eV"}]}